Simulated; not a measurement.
{"formula": "YNbO4", "space_group": "C2/c", "property": "point defect", "of": {"defect": "interstitial O"}, "method": {"name": "HSE06 supercell at one k-point, with the atoms held where r²SCAN left them after a search in PBEsol, and corrected for its size", "program": "VASP 6.6.1, with our DFT code for the band gap and the permittivities, and pydefect 0.10.1 for the correction", "known_error": "This sort of defect wasn't checked systematically, but donors' levels deeper than 0.1 eV were 0.3 eV from measured ones on average, and anion vacancies' 0.5 eV."}, "notes": ["Charges from +2 to −2 were calculated, in a supercell of 60 atoms whose images lie 9.8 Å apart. There, at one mean-value k-point, away from Γ, VASP relaxed 16 defect structures with PBEsol, and then, with r²SCAN, the best at each charge that the defect held. A relaxation stops, often at its first step in the second functional, once it is predicted to gain under 4 meV more in the first or 8 meV in the second, and that gain is counted. One that runs out of steps may have up to 50 meV left. The size correction (after Kumagai and Oba) uses a static permittivity of 13 to 30 by axis.", "VASP then ran HSE06 on six of the defect's structures and on the perfect cell, with the atoms held. Those are the states that were stable in r²SCAN or might become so, and the hybrid hasn't tested any other charge. The valence-band top is the perfect cell's highest level, moved by r²SCAN's step from its k-point to the true top, and the gap of 5.2 eV is HSE06's by our DFT code.", "Only its likeliest places were calculated, so a lower one may have been missed. Only the nearest neighbours are listed, so longer bonds may be left out.", "In such a compound of Nb, HSE06's gap may be too wide as well as too narrow, and the levels' depths err with it.", "The remaining notes are on the crystal's structure and ground state.", "In a wide-gap oxide of Ti, V, Nb, Ta, Mo or W, the gap in r²SCAN is typically 0 to 15% below the measured edge of absorption, by our tests."], "caution": "Some of these results are doubtful; see the notes after them.", "values": {"host_band_gap_eV": 5.24, "stable_charges": [2, 0, -2], "further_charges_may_be_stable": true, "transition_levels": [{"charges": "+2/0", "above_valence_band_eV": 0.72, "below_conduction_band_eV": 4.51}, {"charges": "0/-2", "above_valence_band_eV": 2.8, "below_conduction_band_eV": 2.44}]}, "structure": {"cell": {"a": 7.084, "b": 10.985, "c": 5.093, "beta": 131.81}, "sites": [["Y", "4e", 0, 0.1285, 0.25], ["Nb", "4e", 0, 0.6081, 0.25], ["O", "8f", 0.1604, 0.2896, 0.6617], ["O", "8f", 0.2469, 0.4675, 0.2017]], "relaxed_in": "r²SCAN", "starting_structure": "a measured one from the Crystallography Open Database"}, "ground_state": {"method": "r²SCAN", "program": "our DFT code", "energy_above_hull_meV_per_atom": 0, "magnetic_order": "none"}, "notes_on_the_results": {"notes": ["As the Fermi level rises through the gap, the defect's charge goes from +2 to 0, then −2. (+2/0) lies 0.72 eV above the valence-band top and 4.51 eV below the conduction-band bottom. It takes more than one electron at once, but there the charge +1 lies 0.05 eV higher, so near that a negative U isn't shown. (0/−2) lies 2.80 eV above the valence-band top and 2.44 eV below the conduction-band bottom. It takes more than one electron at once (negative U), and there the charge −1 lies 0.33 eV higher.", "Counting from the valence-band top, the study from r²SCAN's energies, in the same gap, has (+2/+1) at 0.57 eV; (+1/0) at 0.90 eV; (0/−2) at 2.72 eV.", "At a charge of −2, it has 2 Nb at 2.07 to 2.12 Å, 4 O at 2.36 to 2.42 Å and 2 Y at 2.49 to 2.54 Å. At a charge of 0, it has 1 O at 1.49 Å. At a charge of +2, it has 2 O at 1.50 Å.", "At a charge of +1, HSE06 leaves a force of 2.2 eV/Å, net of any in the perfect cell, on an atom of a localised state that misses being stable by 0.05 eV, so that state might gain up to some tenths of an eV by relaxing."]}, "run_times": {"this_property": ["Our DFT code, r²SCAN single point (12 atoms, 75 k-points): 4 s on 4 vCPUs (Intel Xeon).", "Our DFT code, HSE06 single point with band energies (12 atoms, 45 k-points, bands at 6 k-points): 35 s on 16 vCPUs (Intel Xeon).", "Our DFT code, r²SCAN single point with band energies (12 atoms, 128 k-points, bands at 4 k-points): 9 s on 4 vCPUs (Intel Xeon).", "Our DFT code, r²SCAN DFPT Γ-point phonons, permittivity and Born charges with their ground state (12 atoms, 75 k-points): 2.4 min on 16 vCPUs (Intel Xeon).", "pydefect, finite-size charge corrections, 29 runs: 2 to 3 s each on 4 vCPUs, summing to 62 s.", "Its runs, timed or not, include those on the perfect crystal, and the semilocal search for the defect's structures."]}}